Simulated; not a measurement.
{"formula": "Li2ZnGeO4", "space_group": "Pmn2_1", "property": "infrared spectrum", "method": {"name": "r²SCAN, from the harmonic vibrations at Γ and the Born charges", "program": "dft", "known_error": "In our tests of r²SCAN on 200 measured infrared and Raman lines of 41 crystals, half of the frequencies were within 1.6% and nine in ten within 7%, soft ones worst, but no intensity was compared with a measurement."}, "notes": ["By symmetry, the optical modes are 10A2, seen in Raman spectra alone; and 13A1 + 9B1 + 13B2, seen in both Raman and infrared spectra.", "Only a few kinds of bond are examined in naming a mode's motion, so it may also stretch others.", "The lines are at their harmonic, transverse frequencies. Stability away from Γ wasn't calculated. Intensities are areas, averaged over directions and for a mole of the formula as it's written. A relative one has the largest as 100, and is null where symmetry forbids the line. Brackets give the direction of the field that is absorbed. Only the main shares of the kinetic energy are given.", "The remaining notes are on the crystal's structure and ground state.", "The gap in r²SCAN is typically 20 to 30% too narrow, by our tests."], "caution": "Some of these results are doubtful; see the notes after them.", "values": {"infrared_active_lines": 35, "strongest_line_cm-1": 440, "its_intensity_km_per_mol": 624, "total_intensity_km_per_mol": 3874, "highest_polar_longitudinal_frequency_cm-1": 803, "lines": [{"frequency_cm-1": 96, "symmetry": "A2", "relative_intensity": null, "raman_active": true, "kinetic_energy": "Zn 55%, Ge 29%, O 16%"}, {"frequency_cm-1": 129, "symmetry": "A1 (∥ c)", "relative_intensity": 0, "raman_active": true, "kinetic_energy": "Zn 84%"}, {"frequency_cm-1": 130, "symmetry": "B2 (∥ b)", "relative_intensity": 0, "raman_active": true, "kinetic_energy": "Zn 61%, Ge 27%"}, {"frequency_cm-1": 149, "symmetry": "A1 (∥ c)", "relative_intensity": 0, "raman_active": true, "kinetic_energy": "Ge 66%, O 29%", "motion": "shifts GeO₄ groups"}, {"frequency_cm-1": 184, "symmetry": "B2 (∥ b)", "relative_intensity": 1, "raman_active": true, "kinetic_energy": "Zn 47%, Ge 29%, O 21%"}, {"frequency_cm-1": 191, "symmetry": "A2", "relative_intensity": null, "raman_active": true, "kinetic_energy": "O 77%, Li 23%", "motion": "turns GeO₄ groups"}, {"frequency_cm-1": 196, "symmetry": "B1 (∥ a)", "relative_intensity": 9, "raman_active": true, "kinetic_energy": "Zn 49%, O 37%"}, {"frequency_cm-1": 204, "symmetry": "B2 (∥ b)", "relative_intensity": 0, "raman_active": true, "kinetic_energy": "Ge 41%, Zn 40%"}, {"frequency_cm-1": 205, "symmetry": "A1 (∥ c)", "relative_intensity": 7, "raman_active": true, "kinetic_energy": "Zn 64%, Ge 21%"}, {"frequency_cm-1": 223, "symmetry": "A2", "relative_intensity": null, "raman_active": true, "kinetic_energy": "Ge 42%, O 35%, Zn 23%"}, {"frequency_cm-1": 285, "symmetry": "B1 (∥ a)", "relative_intensity": 3, "raman_active": true, "kinetic_energy": "O 54%, Li 24%, Ge 21%", "motion": "bends GeO₄ groups"}, {"frequency_cm-1": 289, "symmetry": "A2", "relative_intensity": null, "raman_active": true, "kinetic_energy": "O 69%, Li 30%", "motion": "bends GeO₄ groups"}, {"frequency_cm-1": 319, "symmetry": "A1 (∥ c)", "relative_intensity": 9, "raman_active": true, "kinetic_energy": "O 61%, Ge 23%"}, {"frequency_cm-1": 320, "symmetry": "B1 (∥ a)", "relative_intensity": 0, "raman_active": true, "kinetic_energy": "O 73%, Ge 17%", "motion": "turns GeO₄ groups"}, {"frequency_cm-1": 346, "symmetry": "B2 (∥ b)", "relative_intensity": 0, "raman_active": true, "kinetic_energy": "O 79%", "motion": "turns GeO₄ groups"}, {"frequency_cm-1": 361, "symmetry": "B1 (∥ a)", "relative_intensity": 0, "raman_active": true, "kinetic_energy": "O 73%, Li 21%"}, {"frequency_cm-1": 385, "symmetry": "A2", "relative_intensity": null, "raman_active": true, "kinetic_energy": "Li 56%, O 39%"}, {"frequency_cm-1": 402, "symmetry": "A1 (∥ c)", "relative_intensity": 3, "raman_active": true, "kinetic_energy": "Li 42%, O 42%"}, {"frequency_cm-1": 409, "symmetry": "B1 (∥ a)", "relative_intensity": 15, "raman_active": true, "kinetic_energy": "O 54%, Li 35%", "motion": "stretches Zn–O"}, {"frequency_cm-1": 415, "symmetry": "B2 (∥ b)", "relative_intensity": 5, "raman_active": true, "kinetic_energy": "O 70%, Li 22%"}, {"frequency_cm-1": 419, "symmetry": "A2", "relative_intensity": null, "raman_active": true, "kinetic_energy": "O 72%, Zn 19%", "motion": "turns GeO₄ groups"}, {"frequency_cm-1": 435, "symmetry": "B1 (∥ a)", "relative_intensity": 16, "raman_active": true, "kinetic_energy": "Li 69%, O 29%"}, {"frequency_cm-1": 438, "symmetry": "A2", "relative_intensity": null, "raman_active": true, "kinetic_energy": "Li 65%, O 34%"}, {"frequency_cm-1": 440, "symmetry": "A1 (∥ c)", "relative_intensity": 100, "raman_active": true, "kinetic_energy": "O 61%, Li 34%"}, {"frequency_cm-1": 442, "symmetry": "B2 (∥ b)", "relative_intensity": 0, "raman_active": true, "kinetic_energy": "Li 54%, O 40%"}, {"frequency_cm-1": 446, "symmetry": "A1 (∥ c)", "relative_intensity": 26, "raman_active": true, "kinetic_energy": "O 61%, Li 30%", "motion": "bends GeO₄ groups"}, {"frequency_cm-1": 451, "symmetry": "A2", "relative_intensity": null, "raman_active": true, "kinetic_energy": "Li 69%, O 31%"}, {"frequency_cm-1": 456, "symmetry": "B2 (∥ b)", "relative_intensity": 32, "raman_active": true, "kinetic_energy": "O 56%, Li 30%", "motion": "stretches Zn–O"}, {"frequency_cm-1": 468, "symmetry": "B1 (∥ a)", "relative_intensity": 78, "raman_active": true, "kinetic_energy": "Li 61%, O 37%"}, {"frequency_cm-1": 468, "symmetry": "A1 (∥ c)", "relative_intensity": 0, "raman_active": true, "kinetic_energy": "Li 80%, O 19%"}, {"frequency_cm-1": 482, "symmetry": "A1 (∥ c)", "relative_intensity": 0, "raman_active": true, "kinetic_energy": "Li 56%, O 43%"}, {"frequency_cm-1": 489, "symmetry": "B1 (∥ a)", "relative_intensity": 0, "raman_active": true, "kinetic_energy": "Li 68%, O 31%"}, {"frequency_cm-1": 489, "symmetry": "B2 (∥ b)", "relative_intensity": 79, "raman_active": true, "kinetic_energy": "Li 68%, O 29%"}, {"frequency_cm-1": 497, "symmetry": "B2 (∥ b)", "relative_intensity": 16, "raman_active": true, "kinetic_energy": "Li 59%, O 34%"}, {"frequency_cm-1": 504, "symmetry": "A2", "relative_intensity": null, "raman_active": true, "kinetic_energy": "Li 50%, O 48%"}, {"frequency_cm-1": 518, "symmetry": "B2 (∥ b)", "relative_intensity": 9, "raman_active": true, "kinetic_energy": "O 52%, Li 43%"}, {"frequency_cm-1": 534, "symmetry": "A1 (∥ c)", "relative_intensity": 0, "raman_active": true, "kinetic_energy": "O 60%, Li 31%", "motion": "bends GeO₄ groups"}, {"frequency_cm-1": 693, "symmetry": "B1 (∥ a)", "relative_intensity": 96, "raman_active": true, "kinetic_energy": "O 82%, Ge 17%", "motion": "stretches Ge–O antisymmetrically"}, {"frequency_cm-1": 704, "symmetry": "A1 (∥ c)", "relative_intensity": 14, "raman_active": true, "kinetic_energy": "O 84%, Ge 16%", "motion": "stretches Ge–O antisymmetrically"}, {"frequency_cm-1": 706, "symmetry": "A2", "relative_intensity": null, "raman_active": true, "kinetic_energy": "O 80%, Ge 20%", "motion": "stretches Ge–O antisymmetrically"}, {"frequency_cm-1": 712, "symmetry": "B2 (∥ b)", "relative_intensity": 10, "raman_active": true, "kinetic_energy": "O 83%, Ge 17%", "motion": "stretches Ge–O antisymmetrically"}, {"frequency_cm-1": 712, "symmetry": "A1 (∥ c)", "relative_intensity": 56, "raman_active": true, "kinetic_energy": "O 85%", "motion": "stretches Ge–O antisymmetrically"}, {"frequency_cm-1": 738, "symmetry": "B2 (∥ b)", "relative_intensity": 22, "raman_active": true, "kinetic_energy": "O 90%", "motion": "stretches Ge–O"}, {"frequency_cm-1": 739, "symmetry": "A1 (∥ c)", "relative_intensity": 0, "raman_active": true, "kinetic_energy": "O 99%", "motion": "stretches Ge–O symmetrically"}, {"frequency_cm-1": 762, "symmetry": "B2 (∥ b)", "relative_intensity": 10, "raman_active": true, "kinetic_energy": "O 89%", "motion": "stretches Ge–O"}]}, "structure": {"cell": {"a": 6.229, "b": 5.466, "c": 5.024}, "sites": [["Li", "4b", 0.2491, 0.1663, 0], ["Zn", "2a", 0, 0.3329, 0.4984], ["Ge", "2a", 0, 0.6701, 0.9941], ["O", "2a", 0, 0.3643, 0.1062], ["O", "2a", 0, 0.6699, 0.6437], ["O", "4b", 0.2307, 0.8248, 0.1091]], "relaxed_in": "r²SCAN", "starting_structure": "a calculated one from the Materials Cloud three-dimensional crystals database, as copied in the data set Massive Atomic Diversity"}, "ground_state": {"method": "r²SCAN", "program": "dft", "energy_above_hull_meV_per_atom": 0, "magnetic_order": "none"}, "notes_on_the_results": {"notes": ["The second strongest line, at 693 cm⁻¹, is 96% as strong as the strongest, so a small error could make them change places.", "The Born charges, as means over directions and each element's atoms, are 1.04 for Li, 2.02 for Zn, 2.99 for Ge and −1.77 for O. A line's dipole needn't follow from the mean Born charges, since their principal values run from −2.34 to −1.42 for O."]}, "run_times": {"this_property": ["r²SCAN DFPT Γ-point phonons, permittivity and Born charges with their ground state (16 atoms, 54 k-points, further k-points of its own for the field's response): 29 s on 16 vCPUs (AMD EPYC)."]}}